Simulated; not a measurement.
{"formula": "Ca2MgAsP", "space_group": "Cmc2_1", "property": "shifts of the vibrations at Γ with pressure", "method": {"name": "harmonic modes at Γ, from force constants by perturbation theory in r²SCAN, in cells with 2% less and more volume, with the shape and atoms relaxed", "program": "The DFT code, with our own scripts for the modes and their slopes", "known_error": "In our tests on 14 insulators without moments, half of 62 measured slopes, all under 10 cm⁻¹ per GPa, were met within 0.4, and nine in ten within 1.1."}, "notes": ["A Grüneisen parameter is −d ln ν/d ln V, and a slope is that times the frequency over the bulk modulus, both at zero pressure and 0 K.", "In our tests, two codes' Grüneisen parameters differed by up to 0.15 for lines above 170 cm⁻¹, and mostly by up to 0.4 for those from 90 to 150, and none under 90 was compared. For a line near 90 cm⁻¹ that pressure softens fast, they were −5.9 and −4.4.", "Polar modes are taken at their transverse frequencies.", "The remaining notes are on the crystal's structure and ground state.", "The gap in r²SCAN is typically 20 to 30% too narrow, by our tests."], "values": {"highest_mode_slope_cm-1_per_GPa": 9.2, "highest_mode_gruneisen_parameter": 1.31, "least_gruneisen_parameter_of_modes_from_50_cm-1": 0.3, "modes": [{"frequency_cm-1": 100, "symmetry": "A1", "allowed_in": "Raman and infrared", "gruneisen_parameter": 0.3, "slope_cm-1_per_GPa": 0.6, "kinetic_energy_and_motion": "As 57%, Ca 26%"}, {"frequency_cm-1": 117, "symmetry": "A2", "allowed_in": "Raman", "gruneisen_parameter": 1.5, "slope_cm-1_per_GPa": 3.5, "kinetic_energy_and_motion": "As 67%, Ca 30%"}, {"frequency_cm-1": 125, "symmetry": "B1", "allowed_in": "Raman and infrared", "gruneisen_parameter": 1.9, "slope_cm-1_per_GPa": 4.8, "kinetic_energy_and_motion": "Ca 64%, As 28%"}, {"frequency_cm-1": 126, "symmetry": "B2", "allowed_in": "Raman and infrared", "gruneisen_parameter": 0.7, "slope_cm-1_per_GPa": 1.8, "kinetic_energy_and_motion": "Ca 52%, As 22%"}, {"frequency_cm-1": 131, "symmetry": "A1", "allowed_in": "Raman and infrared", "gruneisen_parameter": 1.1, "slope_cm-1_per_GPa": 2.9, "kinetic_energy_and_motion": "Ca 85%"}, {"frequency_cm-1": 142, "symmetry": "A2", "allowed_in": "Raman", "gruneisen_parameter": 1.9, "slope_cm-1_per_GPa": 5.4, "kinetic_energy_and_motion": "Ca 57%, As 32%"}, {"frequency_cm-1": 147, "symmetry": "A1", "allowed_in": "Raman and infrared", "gruneisen_parameter": 0.6, "slope_cm-1_per_GPa": 1.7, "kinetic_energy_and_motion": "Ca 51%, As 22%, P 20%"}, {"frequency_cm-1": 153, "symmetry": "B2", "allowed_in": "Raman and infrared", "gruneisen_parameter": 1.3, "slope_cm-1_per_GPa": 4.0, "kinetic_energy_and_motion": "Ca 44%, As 33%"}, {"frequency_cm-1": 159, "symmetry": "B2", "allowed_in": "Raman and infrared", "gruneisen_parameter": 1.4, "slope_cm-1_per_GPa": 4.3, "kinetic_energy_and_motion": "As 59%, Ca 32%"}, {"frequency_cm-1": 165, "symmetry": "A2", "allowed_in": "Raman", "gruneisen_parameter": 1.7, "slope_cm-1_per_GPa": 5.7, "kinetic_energy_and_motion": "Ca 95%"}, {"frequency_cm-1": 170, "symmetry": "A1", "allowed_in": "Raman and infrared", "gruneisen_parameter": 1.46, "slope_cm-1_per_GPa": 5.0, "kinetic_energy_and_motion": "Ca 53%, As 40%"}, {"frequency_cm-1": 171, "symmetry": "B1", "allowed_in": "Raman and infrared", "gruneisen_parameter": 1.79, "slope_cm-1_per_GPa": 6.1, "kinetic_energy_and_motion": "Ca 44%, As 34%"}, {"frequency_cm-1": 176, "symmetry": "A2", "allowed_in": "Raman", "gruneisen_parameter": 1.64, "slope_cm-1_per_GPa": 5.8, "kinetic_energy_and_motion": "P 45%, Mg 37%, Ca 17%"}, {"frequency_cm-1": 188, "symmetry": "B2", "allowed_in": "Raman and infrared", "gruneisen_parameter": 0.82, "slope_cm-1_per_GPa": 3.1, "kinetic_energy_and_motion": "Ca 66%"}, {"frequency_cm-1": 188, "symmetry": "A1", "allowed_in": "Raman and infrared", "gruneisen_parameter": 1.74, "slope_cm-1_per_GPa": 6.5, "kinetic_energy_and_motion": "Ca 69%, As 24%"}, {"frequency_cm-1": 201, "symmetry": "B2", "allowed_in": "Raman and infrared", "gruneisen_parameter": 1.6, "slope_cm-1_per_GPa": 6.5, "kinetic_energy_and_motion": "Ca 37%, As 32%, Mg 20%"}, {"frequency_cm-1": 208, "symmetry": "A1", "allowed_in": "Raman and infrared", "gruneisen_parameter": 1.63, "slope_cm-1_per_GPa": 6.8, "kinetic_energy_and_motion": "Mg 36%, P 30%, Ca 27%"}, {"frequency_cm-1": 209, "symmetry": "B1", "allowed_in": "Raman and infrared", "gruneisen_parameter": 1.65, "slope_cm-1_per_GPa": 6.9, "kinetic_energy_and_motion": "Ca 53%, P 27%, Mg 17%"}, {"frequency_cm-1": 229, "symmetry": "A1", "allowed_in": "Raman and infrared", "gruneisen_parameter": 1.42, "slope_cm-1_per_GPa": 6.5, "kinetic_energy_and_motion": "Mg 37%, P 28%, Ca 27%; stretches Mg–As"}, {"frequency_cm-1": 236, "symmetry": "A1", "allowed_in": "Raman and infrared", "gruneisen_parameter": 1.22, "slope_cm-1_per_GPa": 5.8, "kinetic_energy_and_motion": "P 56%, Mg 30%"}, {"frequency_cm-1": 240, "symmetry": "B2", "allowed_in": "Raman and infrared", "gruneisen_parameter": 1.13, "slope_cm-1_per_GPa": 5.5, "kinetic_energy_and_motion": "Ca 57%, P 32%"}, {"frequency_cm-1": 244, "symmetry": "B2", "allowed_in": "Raman and infrared", "gruneisen_parameter": 1.27, "slope_cm-1_per_GPa": 6.2, "kinetic_energy_and_motion": "P 74%, Ca 19%"}, {"frequency_cm-1": 285, "symmetry": "B2", "allowed_in": "Raman and infrared", "gruneisen_parameter": 0.99, "slope_cm-1_per_GPa": 5.7, "kinetic_energy_and_motion": "Ca 51%, Mg 43%"}, {"frequency_cm-1": 307, "symmetry": "B2", "allowed_in": "Raman and infrared", "gruneisen_parameter": 1.01, "slope_cm-1_per_GPa": 6.2, "kinetic_energy_and_motion": "Mg 76%, P 20%; stretches Mg–As and Mg–P"}, {"frequency_cm-1": 332, "symmetry": "A1", "allowed_in": "Raman and infrared", "gruneisen_parameter": 0.94, "slope_cm-1_per_GPa": 6.3, "kinetic_energy_and_motion": "Mg 60%, P 29%; stretches Mg–P and Mg–As"}, {"frequency_cm-1": 350, "symmetry": "B1", "allowed_in": "Raman and infrared", "gruneisen_parameter": 1.32, "slope_cm-1_per_GPa": 9.3, "kinetic_energy_and_motion": "Mg 57%, P 41%; stretches Mg–P"}, {"frequency_cm-1": 351, "symmetry": "A2", "allowed_in": "Raman", "gruneisen_parameter": 1.31, "slope_cm-1_per_GPa": 9.2, "kinetic_energy_and_motion": "Mg 57%, P 42%; stretches Mg–P"}], "bulk_modulus_GPa": 50, "percent_change_of_axes_for_1_percent_of_volume": {"a": 0.23, "b": 0.32, "c": 0.45}}, "structure": {"cell": {"a": 4.219, "b": 15.943, "c": 7.286}, "sites": [["Ca", "4a", 0, 0.0388, 0], ["Ca", "4a", 0, 0.2051, 0.35], ["Mg", "4a", 0, 0.4016, 0.1576], ["As", "4a", 0, 0.4375, 0.7951], ["P", "4a", 0, 0.1755, 0.7465]], "relaxed_in": "r²SCAN", "starting_structure": "a calculated one from the Open Quantum Materials Database"}, "ground_state": {"method": "r²SCAN", "program": "dft", "energy_above_hull_meV_per_atom": 0, "magnetic_order": "none"}, "notes_on_the_results": {"notes": ["A separate calculation of its harmonic spectrum, by frozen waves, found no imaginary mode at its own wavevectors."]}, "run_times": {"this_property": ["r²SCAN relaxation in a fixed cell, 6 runs (10 atoms, 162 k-points): from 10 s (2 steps) to 31 s (4 steps) on 16 vCPUs (AMD EPYC), summing to 1.8 min.", "r²SCAN DFPT Γ-point phonons with their ground state, 3 runs (10 atoms, 60 k-points): 20 to 48 s each on 16 vCPUs (Intel Xeon), summing to 1.7 min.", "Together these used 56 vCPU-minutes."]}}